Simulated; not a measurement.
{"formula": "CaTe", "space_group": "Fm-3m", "property": "the elastic constants, and the bulk, shear and Young's moduli", "method": {"name": "small strains, starting from the crystal as relaxed in LAK", "program": "VASP 6.6.1", "run_in": "LAK", "as_run": ["VASP strained the relaxed crystal, in LAK."], "in_general": "The cell is strained slightly along each independent direction, its atoms are relaxed, and the elastic constants are read from the stresses, in the ground state's own method and magnetic order. The moduli are Hill's means for a dense polycrystal at 0 K. They say how a perfect crystal gives at first, and nothing of when it yields or breaks. Our DFT code, VASP or ABINIT gives the forces and stresses, and our own scripts fit the constants to them. Outside our DFT code they also relax the atoms, and they correct VASP's stress for its cutoff."}, "notes": ["VASP strained the relaxed crystal, in LAK."], "values": {"bulk_modulus_in_GPa": 39, "shear_modulus_in_GPa": 26, "Young's_modulus_in_GPa": 64}, "structure": {"cell": {"a": 6.454}, "sites": [["Ca", "4a", 0, 0, 0], ["Te", "4b", 0.5, 0.5, 0.5]], "relaxed_in": "LAK", "starting_structure": "a measured one from the Crystallography Open Database"}, "notes_on_the_results": {"notes": ["Elastic constants in GPa (atoms relaxed under strains of about 1%): C₁₁ = 85.7, C₁₂ = 16.1, C₄₄ = 21.2.", "A polycrystal, by Hill's mean: bulk modulus 39.3 GPa, shear modulus 25.9 GPa, Young's modulus 63.7 GPa, Poisson's ratio 0.23."]}, "run_times": {"this_calculation": ["The learned potential PET-OMat, finite-difference Hessian to precondition DFT's relaxation, 2 runs (2 atoms): 1 s each on 4 vCPUs (AMD EPYC).", "VASP, LAK relaxation in a fixed cell for the elastic constants, 2 runs (2 atoms, 7×7×7 k-mesh, 1 step): 47 to 49 s each on 4 vCPUs (AMD EPYC).", "Together these used 6.5 vCPU-minutes."]}}